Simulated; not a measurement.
{"material": "amorphous SiO₂/largely crystalline HfO₂ with an oxide layer of 75% La and 25% Ga", "family": "dipole layers between amorphous silica and largely crystalline hafnia", "design": {"dopant": "La", "codopant": "Ga", "share": 25}, "added_cations_1e14_per_cm2": {"Ga": 1.81, "La": 5.44}, "method": "Learned potentials made this structure. NEP89 quenched the two films, and PET-MAD relaxed them, and then, with every mass set to 25 u, melted the middle of the stack at 5000 K, held it at 3200 K for 4.5 ps, cooled it to 1400 K in 9 ps and then to 100 K, and relaxed it. r²SCAN at 500 eV (PAW, Γ point, dipole correction) then relaxed it for up to 12 steps, towards 0.12 eV/Å. Atoms tagged 0 stayed where the potentials put them, and those tagged 2 moved as one body. The undoped stacks' and crystalline oxides' values were calculated beforehand in the DFT code, with the same PAW files. A threshold shift is the vacuum step of a blank, which is the same stack with a layer of HfO₂, less this stack's.", "check_against_measurements": "This method missed its check: for six elements, differences between mean shifts were 0.32 V off, where 0.25 was allowed and predicting no change gives 0.44. That supports a large change's direction, and not its size. The other quantities are unchecked. No measured shift was compared for Ga.", "limits": "There is no silicon channel, gate metal or fixed charge, and the layer was put at the interface by hand. The potentials have no explicit long-range electrostatics. PET-MAD's energies favour large dipoles more than r²SCAN's do, so it probably exaggerates differences between layers. The slab's free faces can set its gap. The melt's height is fixed by an assumed volume for each oxide, which the added thickness mostly repeats.", "note": "This is one small glass. Its step scatters from glass to glass by 0.6 to 1.2 V, depending on the layer, so only the mean of many is a prediction. A state's shares are as the DFT code divides it among the atoms, and another division would give other shares.", "zero_of_the_shifts": "The blank only adds HfO₂ to HfO₂, which should shift nothing, yet its vacuum step lies 0.26 ± 0.05 V from that of the stack with no layer, for an unknown cause. So the zero of these shifts is unsure by about that much, and those from the blank were mostly more negative than the measured ones.", "threshold_shift_of_all_cells_V": {"mean": -0.557, "standard_error": 0.062, "cells": 128, "mean_from_the_stack_with_no_layer": -0.292}, "r2SCAN": {"vacuum_step_hafnia_less_silica_eV": -0.909, "slab_gap_eV": 4.123, "highest_filled_state_shares": {"O": 0.95, "Si": 0.0, "Hf": 0.05, "La": 0.01, "Ga": 0.0}, "lowest_empty_state_shares": {"O": 0.42, "Si": 0.0, "Hf": 0.42, "La": 0.16, "Ga": 0.0}, "threshold_shift_V": -0.913, "largest_force_left_eV_per_angstrom": 0.044, "dopants": {"Ga": {"effective_coordination_number": 3.96, "oxygen_bond_angstrom": 1.841, "share_of_its_oxygens_on_Si": 0.43, "share_of_its_oxygens_on_Hf": 0.57}, "La": {"effective_coordination_number": 5.99, "oxygen_bond_angstrom": 2.455, "share_of_its_oxygens_on_Si": 0.23, "share_of_its_oxygens_on_Hf": 0.77}}, "Si_O_Si_bridges": 45, "oxygens_on_one_Si": 6, "O_O_bonds": 0}, "structure_from_the_learned_potentials": {"cell_angstrom": [10.5, 10.5, 29.0], "elements": "O O Si O O O O O O Si Si Si Si O O Si O Si O O O Si Si O O Si O O Si O O O O Si O Si Si O O Si O O O O O O O O Si O O O Si O O O O Si Si Si Si O Si Si O O O O O Si O O Hf O O Hf O Hf Hf O O O Hf Hf O O Hf O Hf O Hf O O O Hf O Hf O O O O O Hf O O O O O O O O O O O O O O O O Hf O O Hf Hf O O O Hf O O Hf Hf O O O Hf O O Hf Hf O Hf Hf Hf La O O O La O O Ga La O O La La O La Ga O O O O", "tags": "11001001010010001110111011101010100111100110100101100101011000010011101021212121212121112222221211111221222211121111211111121122221122221221212211111111111111111111", "positions_angstrom": [[3.589, 2.137, 12.484], [4.557, 8.371, 9.792], [0.344, 5.976, 6.06], [9.718, 9.804, 5.249], [3.842, 3.87, 10.344], [4.152, 6.838, 7.747], [7.251, 0.693, 5.133], [9.565, 4.229, 10.691], [0.529, 8.757, 7.368], [4.554, 7.896, 11.348], [0.458, 9.596, 8.74], [3.5, 6.407, 6.32], [6.098, 5.468, 12.493], [6.832, 5.11, 6.61], [0.654, 3.058, 7.792], [5.507, 4.121, 6.479], [8.155, 8.792, 11.68], [9.521, 8.368, 10.973], [7.897, 5.534, 9.014], [6.113, 8.684, 7.753], [2.952, 2.074, 8.813], [4.393, 2.839, 9.206], [8.582, 5.478, 10.485], [4.323, 5.068, 5.864], [0.344, 8.668, 11.907], [1.837, 9.055, 11.336], [5.393, 3.945, 12.486], [5.189, 3.599, 7.987], [1.287, 2.027, 8.858], [5.562, 2.706, 5.607], [7.435, 5.394, 11.597], [8.28, 10.356, 7.337], [6.938, 10.366, 9.599], [6.818, 10.139, 8.02], [4.544, 0.043, 5.217], [2.84, 0.819, 13.172], [3.853, 3.678, 11.941], [5.551, 8.843, 12.209], [9.64, 9.223, 9.602], [5.759, 1.071, 5.77], [3.595, 9.379, 7.368], [2.798, 4.64, 12.668], [5.543, 1.981, 10.041], [9.48, 6.137, 6.99], [1.635, 1.094, 14.208], [8.721, 3.647, 7.341], [3.735, 7.748, 5.358], [1.699, 9.158, 9.721], [0.486, 8.895, 5.734], [0.619, 2.246, 10.33], [9.496, 6.794, 10.674], [1.92, 6.02, 6.538], [4.563, 8.34, 8.172], [8.294, 1.994, 10.407], [1.916, 9.595, 5.289], [3.851, 3.217, 15.192], [0.292, 7.362, 5.164], [7.003, 9.47, 12.59], [6.894, 1.185, 10.524], [8.717, 0.44, 5.865], [3.476, 9.358, 5.739], [0.119, 4.393, 5.582], [10.071, 3.192, 6.576], [9.684, 2.655, 11.036], [9.642, 1.796, 5.864], [0.574, 0.648, 8.364], [2.987, 8.011, 11.79], [2.291, 10.49, 11.907], [6.782, 0.594, 12.078], [8.234, 5.179, 7.478], [5.04, 6.387, 11.649], [5.866, 0.78, 7.366], [6.531, 5.953, 22.34], [0.781, 3.647, 14.737], [4.782, 7.066, 22.049], [6.262, 9.3, 17.059], [6.53, 4.58, 23.812], [4.886, 4.648, 19.702], [1.284, 3.289, 23.44], [2.48, 8.285, 18.934], [3.033, 4.58, 23.811], [6.501, 0.598, 20.257], [8.283, 8.539, 23.436], [4.829, 1.588, 19.355], [1.285, 9.794, 21.853], [0.969, 6.114, 17.992], [1.017, 9.465, 19.692], [9.739, 8.726, 19.369], [3.031, 5.953, 22.338], [3.032, 9.83, 23.812], [10.032, 0.706, 22.336], [10.032, 4.582, 23.813], [3.032, 2.139, 23.867], [6.532, 7.389, 23.865], [3.522, 3.662, 17.114], [1.284, 4.544, 21.856], [1.248, 4.951, 19.671], [2.939, 0.62, 20.206], [5.245, 3.165, 18.04], [8.27, 1.805, 18.653], [7.467, 7.679, 16.641], [8.28, 4.544, 21.857], [8.283, 3.289, 23.44], [10.081, 5.856, 20.283], [10.032, 2.141, 23.864], [3.031, 7.389, 23.863], [4.782, 1.818, 22.05], [10.032, 7.392, 23.864], [3.27, 3.204, 19.8], [7.977, 4.749, 18.475], [6.869, 8.791, 19.041], [8.281, 9.794, 21.852], [9.572, 6.2, 15.776], [10.163, 0.588, 20.258], [8.349, 10.126, 17.377], [4.1, 5.498, 17.909], [8.282, 7.069, 22.048], [3.079, 5.834, 20.273], [6.188, 6.18, 20.175], [8.223, 1.683, 16.551], [1.554, 8.406, 16.177], [1.56, 3.667, 17.866], [0.282, 4.766, 16.425], [6.532, 0.703, 22.34], [6.354, 0.573, 16.09], [4.412, 8.265, 16.858], [10.032, 9.832, 23.806], [1.283, 8.539, 23.436], [4.782, 9.791, 21.855], [1.284, 1.821, 22.049], [8.306, 10.378, 19.461], [8.32, 3.442, 19.835], [4.783, 4.542, 21.854], [6.533, 2.139, 23.866], [6.533, 9.83, 23.811], [4.783, 8.537, 23.438], [0.043, 3.234, 19.798], [8.282, 1.82, 22.048], [3.032, 0.704, 22.34], [1.584, 1.941, 19.183], [1.282, 7.069, 22.047], [2.647, 7.088, 17.158], [10.031, 5.954, 22.34], [4.783, 3.288, 23.438], [2.892, 10.319, 16.396], [2.363, 5.397, 15.852], [6.326, 3.222, 20.216], [7.164, 2.974, 15.377], [8.31, 6.916, 19.1], [7.485, 9.383, 14.104], [6.431, 5.841, 13.994], [2.505, 4.243, 14.381], [7.405, 5.23, 15.962], [9.376, 3.426, 16.65], [4.891, 10.355, 18.308], [9.305, 8.721, 15.586], [4.684, 8.378, 19.84], [1.114, 0.238, 18.161], [5.719, 1.8, 14.17], [0.035, 2.006, 14.177], [3.16, 1.726, 17.716], [3.952, 0.166, 14.145], [9.544, 0.905, 15.268], [9.73, 2.268, 12.581]]}, "structure_after_r2SCAN": {"cell_angstrom": [10.5, 10.5, 29.0], "elements": "O O Si O O O O O O Si Si Si Si O O Si O Si O O O Si Si O O Si O O Si O O O O Si O Si Si O O Si O O O O O O O O Si O O O Si O O O O Si Si Si Si O Si Si O O O O O Si O O Hf O O Hf O Hf Hf O O O Hf Hf O O Hf O Hf O Hf O O O Hf O Hf O O O O O Hf O O O O O O O O O O O O O O O O Hf O O Hf Hf O O O Hf O O Hf Hf O O O Hf O O Hf Hf O Hf Hf Hf La O O O La O O Ga La O O La La O La Ga O O O O", "tags": "11001001010010001110111011101010100111100110100101100101011000010011101021212121212121112222221211111221222211121111211111121122221122221221212211111111111111111111", "positions_angstrom": [[3.215, 2.511, 12.301], [4.478, 8.607, 9.747], [0.344, 5.976, 6.06], [9.718, 9.804, 5.249], [3.705, 4.08, 10.17], [4.152, 6.838, 7.747], [7.251, 0.693, 5.133], [9.547, 4.405, 10.513], [0.529, 8.757, 7.368], [4.534, 8.158, 11.295], [0.458, 9.596, 8.74], [3.5, 6.407, 6.32], [5.93, 5.691, 12.306], [6.832, 5.11, 6.61], [0.654, 3.058, 7.792], [5.507, 4.121, 6.479], [8.216, 9.177, 11.827], [9.446, 8.518, 11.044], [7.837, 5.649, 8.962], [6.113, 8.684, 7.753], [2.91, 2.086, 8.842], [4.311, 2.926, 9.191], [8.448, 5.575, 10.461], [4.323, 5.068, 5.864], [0.325, 8.712, 11.908], [1.781, 9.217, 11.365], [5.041, 4.286, 12.406], [5.189, 3.599, 7.987], [1.253, 2.033, 8.871], [5.562, 2.706, 5.607], [7.268, 5.252, 11.504], [8.28, 10.356, 7.337], [6.899, 10.466, 9.59], [6.818, 10.139, 8.02], [4.544, 0.043, 5.217], [2.521, 1.218, 13.069], [3.535, 4.033, 11.769], [5.557, 9.068, 12.145], [9.626, 9.239, 9.599], [5.759, 1.071, 5.77], [3.595, 9.379, 7.368], [2.47, 5.067, 12.362], [5.436, 2.102, 10.061], [9.48, 6.137, 6.99], [1.317, 1.591, 14.074], [8.721, 3.647, 7.341], [3.735, 7.748, 5.358], [1.689, 9.214, 9.742], [0.486, 8.895, 5.734], [0.521, 2.32, 10.299], [9.181, 6.953, 10.837], [1.92, 6.02, 6.538], [4.563, 8.34, 8.172], [8.206, 2.167, 10.228], [1.916, 9.595, 5.289], [3.45, 3.889, 14.991], [0.292, 7.362, 5.164], [6.933, 9.801, 12.599], [6.828, 1.34, 10.444], [8.717, 0.44, 5.865], [3.476, 9.358, 5.739], [0.119, 4.393, 5.582], [10.071, 3.192, 6.576], [9.573, 2.832, 10.893], [9.642, 1.796, 5.864], [0.574, 0.648, 8.364], [3.012, 8.293, 11.855], [2.054, 10.716, 11.895], [6.702, 0.875, 12.024], [8.234, 5.179, 7.478], [5.02, 6.629, 11.345], [5.866, 0.78, 7.366], [5.989, 6.856, 22.121], [0.429, 4.262, 14.52], [4.241, 7.97, 21.83], [5.871, 10.001, 16.887], [5.988, 5.483, 23.593], [4.336, 5.484, 19.496], [0.742, 4.192, 23.221], [1.96, 9.173, 18.644], [2.491, 5.484, 23.592], [5.974, 1.476, 20.046], [7.741, 9.443, 23.217], [4.3, 2.404, 19.146], [0.743, 10.698, 21.634], [0.512, 6.907, 17.713], [0.505, 10.323, 19.492], [9.238, 9.572, 19.203], [2.489, 6.856, 22.119], [2.49, 10.733, 23.593], [9.49, 1.61, 22.117], [9.49, 5.486, 23.594], [2.491, 3.042, 23.648], [5.991, 8.292, 23.646], [3.04, 4.433, 16.871], [0.742, 5.447, 21.637], [0.741, 5.804, 19.449], [2.404, 1.471, 19.985], [4.726, 3.984, 17.861], [7.752, 2.634, 18.454], [7.073, 8.346, 16.65], [7.739, 5.448, 21.638], [7.741, 4.192, 23.221], [9.611, 6.758, 20.064], [9.491, 3.044, 23.645], [2.49, 8.292, 23.644], [4.241, 2.721, 21.831], [9.491, 8.295, 23.645], [2.695, 4.086, 19.6], [7.468, 5.56, 18.286], [6.346, 9.648, 18.894], [7.739, 10.697, 21.633], [9.19, 6.936, 15.503], [9.659, 1.474, 20.037], [7.899, 10.898, 17.253], [3.56, 6.283, 17.684], [7.74, 7.972, 21.83], [2.547, 6.748, 20.046], [5.622, 7.046, 19.963], [7.816, 2.418, 16.371], [1.13, 9.156, 15.911], [1.051, 4.466, 17.628], [-0.115, 5.498, 16.143], [5.99, 1.607, 22.12], [5.996, 1.257, 15.899], [3.993, 9.0, 16.756], [9.49, 10.736, 23.587], [0.742, 9.443, 23.217], [4.24, 10.694, 21.636], [0.742, 2.724, 21.83], [7.794, 11.22, 19.289], [7.77, 4.257, 19.646], [4.241, 5.445, 21.635], [5.991, 3.042, 23.647], [5.991, 10.734, 23.592], [4.241, 9.44, 23.219], [-0.494, 4.111, 19.578], [7.74, 2.723, 21.829], [2.49, 1.607, 22.121], [1.03, 2.794, 18.963], [0.74, 7.972, 21.828], [2.2, 7.84, 16.933], [9.49, 6.858, 22.121], [4.241, 4.191, 23.219], [2.5, 11.069, 16.321], [1.946, 6.128, 15.548], [5.788, 4.086, 20.039], [6.729, 3.632, 15.174], [7.754, 7.74, 18.977], [7.238, 9.839, 14.154], [6.206, 6.309, 13.724], [2.14, 4.896, 14.119], [7.05, 5.901, 15.793], [8.92, 4.228, 16.4], [4.416, 11.205, 18.053], [9.082, 9.383, 15.613], [4.134, 9.233, 19.619], [0.582, 1.07, 17.944], [5.417, 2.293, 13.954], [-0.244, 2.57, 14.071], [2.647, 2.551, 17.542], [3.655, 0.673, 14.078], [9.207, 1.605, 15.202], [9.486, 2.558, 12.45]]}, "run_times": ["melt and quench of 2 cells with the learned potential PET-MAD, 64 runs (164 atoms): 2,234 to 7,259 s each on 4 vCPUs (AMD EPYC, Intel Xeon).", "r²SCAN relaxation, 128 runs (164 atoms): 120 to 1,363 s each on 16 vCPUs (AMD EPYC, Intel Xeon).", "HSE06 single point, 4 runs (164 atoms): 431 to 812 s each on 16 vCPUs (AMD EPYC, Intel Xeon)."]}